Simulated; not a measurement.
{"formula": "ScGaAl", "space_group": "P6_3/mmc", "property": "orbital make-up of the electronic states", "method": {"name": "r²SCAN, with Löwdin's projections of the states", "program": "our DFT code", "known_error": "In our tests on 61 crystals, our DFT code and VASP agreed within 0.05 eV on a centre and 1 point on a share nine times in ten, but another choice of orbitals often changes a share by 10 to 60% of itself, and typically moves a centre by 0.1 eV, or by 0.3 for an early metal's d and 0.7 for a metal's p."}, "notes": ["Our DFT code projects the states on free atoms' orbitals, made orthogonal by Löwdin's method, and our own script averages over energy, so counts and shares are approximate.", "A shell's centre is the mean energy of the middle 80% of its filled states, over all its element's atoms, and its marks are the means around their 10% and 90% points. Its count includes its share of the bonds, so a formally empty shell has one too.", "Energies are from the Fermi level, and states are counted down to −17 eV. A shell may have gaps between its marks, so its centre is a mean and needn't be a level. Weight in a distant band can pull a mark far out, and the centre too.", "Densities of states are of both spins, and are converged to about 5%, except beside narrow peaks and in dips. Those at the Fermi level are averaged over about 0.1 eV, so beside a steep edge they take in its tail.", "The rest of the states lies in shells that aren't named, such as most elements' outer s, or in no orbital, as between the atoms. Most metals' empty p shells aren't projected on, so their neighbours' counts and shares take in part of that weight.", "The d shell of Sc is wide enough to take in part of the neighbours' states, so its weight in the filled states and at the Fermi level can be too high."], "values": {"filled_shells": {"Sc 3d": {"electrons_per_atom": 2.0, "centre_eV": -1.87, "lower_mark_eV": -5.8, "upper_mark_eV": -0.3}, "Ga 4s": {"electrons_per_atom": 1.0, "centre_eV": -7.43, "lower_mark_eV": -9.5, "upper_mark_eV": -3.4}, "Ga 4p": {"electrons_per_atom": 2.5, "centre_eV": -3.35, "lower_mark_eV": -6.9, "upper_mark_eV": -1.1}, "Al 3p": {"electrons_per_atom": 2.2, "centre_eV": -3.67, "lower_mark_eV": -8.2, "upper_mark_eV": -0.9}}, "states_at_the_fermi_level_per_eV_per_atom": 0.37, "mean_states_per_eV_per_atom_in_ranges_from_the_fermi_level": {"−1.5 to 0 eV": 0.43, "−0.3 to 0 eV": 0.43, "0 to 0.3 eV": 0.32, "0 to 1.5 eV": 0.45}, "shares_at_the_fermi_level_percent": {"Sc 3d": 60, "Al 3p": 19, "Ga 4p": 13, "Ga 4s": 2, "the rest": 6}, "states_at_the_fermi_level_per_eV_per_atom_of_its_element": {"Sc 3d": 0.66, "Ga 4s": 0.021, "Ga 4p": 0.14, "Al 3p": 0.2}}, "structure": {"cell": {"a": 4.36, "c": 6.443}, "sites": [["Sc", "2a", 0, 0, 0], ["Ga", "2c", "1/3", "2/3", 0.25], ["Al", "2d", "1/3", "2/3", 0.75]], "relaxed_in": "r²SCAN", "starting_structure": "a calculated one from the Alexandria database"}, "ground_state": {"method": "r²SCAN", "program": "our DFT code", "energy_above_hull_meV_per_atom": 18, "magnetic_order": "none"}, "notes_on_the_results": {"notes": ["Within 1.5 eV of the Fermi level the density of states, per eV and atom and averaged over about 0.1 eV, is highest (0.91) at the upper end of that range. Within 1.5 eV of the Fermi level it is lowest (0.28) at +0.30 eV.", "The remaining notes are on the crystal's structure and ground state.", "Another structure of this formula, one from Alexandria in space group Pnma, lies 13 meV per atom below the crystal."]}, "run_times": {"this_property": ["Our DFT code, r²SCAN single point with density of states (6 atoms, 600 k-points, 2,890-point k-mesh for the density of states): 24 s on 4 vCPUs (Intel Xeon)."]}}